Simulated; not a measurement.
{"formula": "Ba3MgTa2O9", "space_group": "P-3m1", "property": "spin–orbit splittings at the band edges", "method": {"name": "r²SCAN with spin–orbit coupling", "program": "dft", "known_error": "In our tests on 11 semiconductors with no atom heavier than tellurium, r²SCAN's split-off energies were typically 5% under the measured ones (in Carrier and Wei, arXiv:cond-mat/0403409), while its gaps are usually too narrow, and its spin splittings have had only one test against measurement (Sakano et al., arXiv:1205.3005)."}, "notes": ["The bands, and so the gap, were made self-consistent with spin–orbit coupling, with no atom moved.", "The crystal has an inversion, which with time reversal keeps every level twofold, so no band's spins are split.", "The remaining notes are on the crystal's structure and ground state.", "In a wide-gap oxide of Ti, V, Nb, Ta, Mo or W, the gap in r²SCAN is typically 0 to 15% below the measured edge of absorption, by our tests."], "values": {"r²SCAN_gap_without_the_coupling_eV": 3.89, "r²SCAN_gap_with_the_coupling_eV": 3.8, "valence_top_at": "A", "conduction_bottom_at": "Γ", "valence_spin_splitting_meV": 0, "valence_spin_splitting_coefficient_α_eV_Å": 0, "conduction_split_off_energy_eV": 0.33, "conduction_spin_splitting_meV": 0, "conduction_spin_splitting_coefficient_α_eV_Å": 0}, "structure": {"cell": {"a": 5.781, "c": 7.102}, "sites": [["Ba", "1a", 0, 0, 0], ["Ba", "2d", "1/3", "2/3", 0.3363], ["Mg", "1b", 0, 0, 0.5], ["Ta", "2d", "1/3", "2/3", 0.823], ["O", "3e", 0.5, 0, 0], ["O", "6i", 0.1719, 0.8281, 0.6752]], "relaxed_in": "r²SCAN", "starting_structure": "a measured one from the Crystallography Open Database"}, "ground_state": {"method": "r²SCAN", "program": "dft", "energy_above_hull_meV_per_atom": 0, "magnetic_order": "none"}, "notes_on_the_results": {"notes": ["Without the coupling, the valence edge at A has three levels within 1.0 meV. With it, the second pair of levels there lies under 1 meV lower than the first, and the third 18 meV lower. The closest fit to one threefold level has a split-off energy of 18 meV. That doesn't count as a value, since unrelated levels can fit so small an energy by chance.", "Without the coupling, the conduction edge at Γ has three levels within 146 meV. With it, the second pair of levels there lies 141 meV higher than the first, and the third 416 meV higher. That fits one threefold level which the crystal field has split, with a split-off energy of 326 meV, though the levels' orbitals weren't examined."]}, "run_times": {"this_property": ["r²SCAN+SOC single point with band energies (15 atoms, 4×4×4 k-mesh, with a search for the band edges): 3.4 min on 16 vCPUs (AMD EPYC)."]}}